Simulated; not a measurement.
{"formula": "SrRuIrB2", "space_group": "I-4m2", "property": "relaxed structure and formation energy", "method": {"name": "r²SCAN", "program": "dft", "known_error": "On alloys and other crystals with few anions or none in our tests, it missed measured formation enthalpies by 0.05 eV per atom and volumes by 1.5% on average. Its competing phases and elements may have used any of our builds. Put on one zero, their energies agreed within 0.13 meV per atom in nine of ten, but about one magnetic run in fifty ended in another state."}, "notes": ["A learned potential took the relaxation's first steps, and DFT finished it. No distortion of lower symmetry was looked for, except any that an order of spins or orbitals brings, so the crystal may be unstable against one.", "The values with spin–orbit coupling rest on a further run, with no atom moved. All the others leave it out.", "The hull is built from a list of measured and predicted phases of these elements, in the same method. Most of those were relaxed by a learned potential and then loosely by DFT, which in a few left the potential's cell as it was.", "In our tests the cohesive energies of 22 transition metals missed by 0.4 eV per atom on average, and a compound carries its elements' errors in proportion.", "The states at the Fermi level are averaged over about 0.1 eV.", "Our list of phases has no other structure of this formula, so none was compared."], "values": {"formation_energy_eV_per_atom": -0.548, "energy_above_hull_meV_per_atom": 18, "cohesive_energy_eV_per_atom": 6.07, "band_gap_eV": 0.0, "states_at_fermi_level_per_eV_per_atom": 0.3, "unenhanced_sommerfeld_coefficient_mJ_per_K2_per_mol_of_atoms": 0.72, "density_g_per_cm3": 8.01, "volume_Å3_per_atom": 16.69, "magnetic_order": "none", "formation_energy_with_spin_orbit_eV_per_atom": -0.541, "band_gap_with_spin_orbit_eV": 0.0, "states_at_fermi_level_with_spin_orbit_per_eV_per_atom": 0.31, "dimensions_of_bonding": 3, "is_polar": false, "nearest_neighbours_Å": {"Ir–B": 2.1, "Ru–B": 2.1, "Sr–B": 3.25}, "neighbours": {"Sr": "10 B (2 at 3.25 and 8 at 3.45 Å), 4 Ru at 3.29 Å, 4 Ir at 3.29 Å and 4 Sr at 3.99 Å", "Ru": "4 B at 2.10 Å, 4 Ir at 2.82 Å and 4 Sr at 3.29 Å", "Ir": "4 B at 2.10 Å, 4 Ru at 2.82 Å and 4 Sr at 3.29 Å", "B": "2 Ru at 2.10 Å, 2 Ir at 2.10 Å and 5 Sr (1 at 3.25 and 4 at 3.45 Å)"}, "shortest_distances_of_other_pairs_Å": {"Ru–Ru": 3.99, "Ir–Ir": 3.99}, "lowest_mixture_of_other_formulas": [{"formula": "SrIr2B2", "space_group": "Fddd", "share_of_atoms": 0.5, "formation_energy_eV_per_atom": -0.728, "structure_is_from": "the Materials Project"}, {"formula": "SrRu2B2", "space_group": "I4/mmm", "share_of_atoms": 0.5, "formation_energy_eV_per_atom": -0.405, "structure_is_from": "Alexandria"}], "energy_above_that_mixture_meV_per_atom": 18}, "structure": {"cell": {"a": 3.995, "c": 10.458}, "sites": [["Sr", "2a", 0, 0, 0], ["Ru", "2c", 0, 0.5, 0.25], ["Ir", "2d", 0, 0.5, 0.75], ["B", "4e", 0, 0, 0.3107]], "relaxed_in": "r²SCAN", "before_relaxation": {"source": "a calculated one from the Alexandria database", "space_group": "I-4m2", "cell": {"a": 4.022, "c": 10.515}, "sites": [["Sr", "2a", 0, 0, 0], ["Ru", "2c", 0, 0.5, 0.25], ["Ir", "2d", 0, 0.5, 0.75], ["B", "4e", 0, 0, 0.3107]]}}, "notes_on_the_results": {"notes": ["The formation energy is relative to fcc Sr (ferromagnetic in r²SCAN, unlike the real metal; the moments lower that metal by about 8 meV per Sr atom), hcp Ru, fcc Ir and α-rhombohedral B.", "No lower state came from starting with parallel or opposed spins."]}, "run_times": {"relaxation_and_ground_state": ["The learned potential PET-MAD, first guess at the structure, which DFT may not use (5 atoms): 10 s on 4 vCPUs (Intel Xeon).", "r²SCAN single point, 10 runs: from 6 s (5 atoms, 400 k-points, light settings) to 23 s (10 atoms, 200 k-points, spin-polarised, light settings) on 4 vCPUs (AMD EPYC), summing to 1.7 min.", "r²SCAN single point (10 atoms, 288 k-points, spin-polarised, light settings): 15 s on 16 vCPUs (AMD EPYC).", "r²SCAN relaxation (5 atoms, 512 k-points, 5 steps): 13 s on 4 vCPUs (AMD EPYC).", "r²SCAN single point with band energies (5 atoms, 512 k-points, bands at 284 k-points): 21 s on 4 vCPUs (AMD EPYC).", "r²SCAN single point with density of states (5 atoms, 243 k-points, 1,944-point k-mesh for the density of states): 15 s on 4 vCPUs (AMD EPYC).", "r²SCAN+SOC single point with density of states (5 atoms, 243 k-points, 1,944-point k-mesh for the density of states): 11 s on 16 vCPUs (AMD EPYC).", "Together these used 18 vCPU-minutes."]}}